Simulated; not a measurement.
{"formula": "ZnSb2O4", "space_group": "P4_2/mbc", "property": "spin–orbit splittings at the band edges", "method": {"name": "r²SCAN with spin–orbit coupling", "program": "dft", "known_error": "In our tests on 11 semiconductors with no atom heavier than tellurium, r²SCAN's split-off energies were typically 5% under the measured ones (in Carrier and Wei, arXiv:cond-mat/0403409), while its gaps are usually too narrow, and its spin splittings have had only one test against measurement (Sakano et al., arXiv:1205.3005)."}, "notes": ["The bands, and so the gap, were made self-consistent with spin–orbit coupling, with no atom moved.", "The crystal has an inversion, which with time reversal keeps every level twofold, so no band's spins are split.", "Coordinates of k are in the reciprocal axes of the conventional cell.", "The remaining notes are on the crystal's structure and ground state.", "The gap in r²SCAN is typically 20 to 30% too narrow, by our tests."], "caution": "The crystal's structure or ground state is in some doubt; see the notes after the results.", "structure": {"cell": {"a": 8.559, "c": 5.949}, "sites": [["Zn", "4d", 0, 0.5, 0.25], ["Sb", "8h", 0.1633, 0.1782, 0], ["O", "8g", 0.1806, 0.6806, 0.25], ["O", "8h", 0.138, 0.4043, 0]], "relaxed_in": "r²SCAN", "starting_structure": "a measured one from the Crystallography Open Database"}, "values": {"r²SCAN_gap_without_the_coupling_eV": 3.03, "r²SCAN_gap_with_the_coupling_eV": 3.02, "valence_top_at": "near k = (0.33, 0.33, 0)", "conduction_bottom_at": "Γ", "valence_spin_splitting_meV": 0, "valence_spin_splitting_coefficient_α_eV_Å": 0, "conduction_spin_splitting_meV": 0, "conduction_spin_splitting_coefficient_α_eV_Å": 0}, "ground_state": {"method": "r²SCAN", "program": "dft", "energy_above_hull_meV_per_atom": 0, "magnetic_order": "none"}, "notes_on_the_results": {"notes": ["Without the coupling, neither edge is a threefold level that lies clear of the other bands, so no split-off energy is given.", "The remaining notes are on the crystal's structure and ground state.", "Learned potentials relaxed some other structures of this formula and put them higher, and DFT didn't calculate them, so one may still be lower."]}, "run_times": {"this_property": ["r²SCAN+SOC single point with band energies (28 atoms, 24 k-points, with a search for the band edges over many further k-points): 21 s on 16 vCPUs (AMD EPYC)."]}}